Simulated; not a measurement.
{"series": "Permittivity and gap: Ruddlesden–Popper A₄Hf₃O₁₀, as a (001) film at +2% biaxial strain", "what_changes": "A", "about": "These values are gathered from the members' own records, and the series may have further members that aren't given here. A pair of members is compared in the methods that have both. The methods disagree on it if two put it in opposite orders, each by more than any stated margin, and it's otherwise too close to tell if one is within that margin. Signs are counted likewise. A percentage is null where the mean size is within the margin. Agreement between methods doesn't show that they're right.", "quantities": [{"quantity": "1000 over the static permittivity normal to the film", "methods_and_checks": ["DFT in VASP at 0 K, in small ordered cells, from structures that the learned potential PET-MAD proposed. Each functional has its own relaxations. A ferroelectric cell's permittivity is that of one frozen domain. So a dopant or strain that makes it more polar can lower it here, and yet raise it at room temperature, by bringing the Curie point nearer. No such permittivity has a check against measurements. Of the checks against measurements that bear on such cells, r²SCAN+rVV10 passed 2 and missed 1, as the members' records say."], "members": [{"member": "Ba", "note": "Its own record lists a doubt.", "r²SCAN+rVV10": 48.0, "PBEsol": 43.0, "LDA": 45.1}, {"member": "Ca", "note": "Its own record lists a doubt.", "r²SCAN+rVV10": 52.1, "PBEsol": 47.0, "LDA": 48.7}, {"member": "Sr", "note": "Its own record lists a doubt.", "r²SCAN+rVV10": 55.8, "PBEsol": 53.1, "LDA": 56.2}], "agreement": {"margin": 0.6, "all methods": {"on_each_member's_sign": {"agree": 3, "disagree": 0}, "on_each_pair's_order": {"agree": 3, "disagree": 0}}, "PBEsol against r²SCAN+rVV10": {"on_each_member's_sign": {"agree": 3, "disagree": 0}, "on_each_pair's_order": {"agree": 3, "disagree": 0}, "mean_difference": -4.27, "mean_absolute_difference_as_percent_of_the_mean_size": 8.2, "mean_absolute_difference_in_changes_between_members_as_percent_of_their_mean_size": 30.8}, "LDA against r²SCAN+rVV10": {"on_each_member's_sign": {"agree": 3, "disagree": 0}, "on_each_pair's_order": {"agree": 3, "disagree": 0}, "mean_difference": -1.97, "mean_absolute_difference_as_percent_of_the_mean_size": 4.3, "mean_absolute_difference_in_changes_between_members_as_percent_of_their_mean_size": 48.7}}}, {"quantity": "1000 over the mean static permittivity", "methods_and_checks": ["DFT in VASP at 0 K, in small ordered cells, from structures that the learned potential PET-MAD proposed. Each functional has its own relaxations. A ferroelectric cell's permittivity is that of one frozen domain. So a dopant or strain that makes it more polar can lower it here, and yet raise it at room temperature, by bringing the Curie point nearer. No such permittivity has a check against measurements. Of the checks against measurements that bear on such cells, r²SCAN+rVV10 passed 2 and missed 1, as the members' records say."], "members": [{"member": "Ba", "note": "Its own record lists a doubt.", "r²SCAN+rVV10": 23.8, "PBEsol": 17.4, "LDA": 18.6}, {"member": "Ca", "note": "Its own record lists a doubt.", "r²SCAN+rVV10": 40.2, "PBEsol": 35.9, "LDA": 39.2}, {"member": "Sr", "note": "Its own record lists a doubt.", "r²SCAN+rVV10": 26.7, "PBEsol": 28.8, "LDA": 32.8}], "agreement": {"margin": 0.5, "all methods": {"on_each_member's_sign": {"agree": 3, "disagree": 0}, "on_each_pair's_order": {"agree": 3, "disagree": 0}}, "PBEsol against r²SCAN+rVV10": {"on_each_member's_sign": {"agree": 3, "disagree": 0}, "on_each_pair's_order": {"agree": 3, "disagree": 0}, "mean_difference": -2.87, "mean_absolute_difference_as_percent_of_the_mean_size": 14.1, "mean_absolute_difference_in_changes_between_members_as_percent_of_their_mean_size": 51.8}, "LDA against r²SCAN+rVV10": {"on_each_member's_sign": {"agree": 3, "disagree": 0}, "on_each_pair's_order": {"agree": 3, "disagree": 0}, "mean_difference": -0.0333, "mean_absolute_difference_as_percent_of_the_mean_size": 13.6, "mean_absolute_difference_in_changes_between_members_as_percent_of_their_mean_size": 68.9}}}, {"quantity": "the permittivity between fields of ±1 MV/cm normal to the film", "methods_and_checks": ["DFT in VASP at 0 K, in small ordered cells, from structures that the learned potential PET-MAD proposed. Each functional has its own relaxations. For such cells it has no check against measurements."], "members": [{"member": "Ba", "note": "Its own record lists a doubt.", "r²SCAN+rVV10": 20.8, "PBEsol": 23.3, "LDA": 22.2}, {"member": "Ca", "note": "Its own record lists a doubt.", "r²SCAN+rVV10": 19.2, "PBEsol": 21.3, "LDA": 20.6}, {"member": "Sr", "note": "Its own record lists a doubt.", "r²SCAN+rVV10": 17.9, "PBEsol": 18.9, "LDA": 17.9}], "agreement": {"margin": 0.6, "all methods": {"on_each_member's_sign": {"agree": 3, "disagree": 0}, "on_each_pair's_order": {"agree": 3, "disagree": 0}}, "PBEsol against r²SCAN+rVV10": {"on_each_member's_sign": {"agree": 3, "disagree": 0}, "on_each_pair's_order": {"agree": 3, "disagree": 0}, "mean_difference": 1.87, "mean_absolute_difference_as_percent_of_the_mean_size": 9.7, "mean_absolute_difference_in_changes_between_members_as_percent_of_their_mean_size": 51.7}, "LDA against r²SCAN+rVV10": {"on_each_member's_sign": {"agree": 3, "disagree": 0}, "on_each_pair's_order": {"agree": 3, "disagree": 0}, "mean_difference": 0.933, "mean_absolute_difference_as_percent_of_the_mean_size": 4.8, "mean_absolute_difference_in_changes_between_members_as_percent_of_their_mean_size": 48.3}}}, {"quantity": "the gap, in eV", "methods_and_checks": ["DFT in VASP at 0 K, in small ordered cells, from structures that the learned potential PET-MAD proposed. Each functional has its own relaxations, but for the hybrids and any G₀W₀, which are on the r²SCAN+rVV10 structures. Of the checks against measurements that bear on such cells, HSE06 passed 1 and missed none, as the members' records say."], "members": [{"member": "Ba", "note": "Its own record lists a doubt.", "r²SCAN+rVV10": 3.97, "PBEsol": 3.4, "LDA": 3.39, "HSE06": 5.0, "dielectric-dependent hybrid": 5.45}, {"member": "Ca", "note": "Its own record lists a doubt.", "r²SCAN+rVV10": 4.87, "PBEsol": 4.27, "LDA": 4.25, "HSE06": 6.0, "dielectric-dependent hybrid": 6.61}, {"member": "Sr", "note": "Its own record lists a doubt.", "r²SCAN+rVV10": 4.48, "PBEsol": 3.92, "LDA": 3.91, "HSE06": 5.55, "dielectric-dependent hybrid": 6.15}], "agreement": {"margin": 0.02, "all methods": {"on_each_member's_sign": {"agree": 3, "disagree": 0}, "on_each_pair's_order": {"agree": 3, "disagree": 0}}, "PBEsol against r²SCAN+rVV10": {"on_each_member's_sign": {"agree": 3, "disagree": 0}, "on_each_pair's_order": {"agree": 3, "disagree": 0}, "mean_difference": -0.577, "mean_absolute_difference_as_percent_of_the_mean_size": 13.0, "mean_absolute_difference_in_changes_between_members_as_percent_of_their_mean_size": 4.4}, "LDA against r²SCAN+rVV10": {"on_each_member's_sign": {"agree": 3, "disagree": 0}, "on_each_pair's_order": {"agree": 3, "disagree": 0}, "mean_difference": -0.59, "mean_absolute_difference_as_percent_of_the_mean_size": 13.3, "mean_absolute_difference_in_changes_between_members_as_percent_of_their_mean_size": 5.6}, "HSE06 against r²SCAN+rVV10": {"on_each_member's_sign": {"agree": 3, "disagree": 0}, "on_each_pair's_order": {"agree": 3, "disagree": 0}, "mean_difference": 1.08, "mean_absolute_difference_as_percent_of_the_mean_size": 24.2, "mean_absolute_difference_in_changes_between_members_as_percent_of_their_mean_size": 11.1}, "dielectric-dependent hybrid against r²SCAN+rVV10": {"on_each_member's_sign": {"agree": 3, "disagree": 0}, "on_each_pair's_order": {"agree": 3, "disagree": 0}, "mean_difference": 1.63, "mean_absolute_difference_as_percent_of_the_mean_size": 36.7, "mean_absolute_difference_in_changes_between_members_as_percent_of_their_mean_size": 28.9}}}]}